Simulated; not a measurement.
{"formula": "Cu2CdSiTe4", "space_group": "I-42m", "property": "lattice thermal conductivity", "of": {"temperature_K": 300}, "method": {"name": "the phonons' Boltzmann equation with three-phonon, four-phonon and isotope scattering, and wave-like tunnelling between branches, on forces from r²SCAN+rVV10", "program": "The DFT code, phono3py 4.13 and FourPhonon 1.3, with our own scripts for the force constants", "known_error": "In our test of r²SCAN near 300 K on 44 crystals that are bonded in three dimensions, it lay typically 13% above single crystals' measured values and 50% above polycrystals', and one in ten was off by a factor of 2."}, "notes": ["The crystal is taken as perfectly ordered, and any mixing of its elements on one kind of site, as in a solid solution, would usually lower the conductivity, and greatly if their masses differ widely.", "The conductivity is a mean over directions, for the perfect lattice as it is at 0 K, whether or not that survives to this temperature.", "The strongest bonds set the cubic forces' share, which says little of a loosely held atom.", "The carriers' medians are weighted by the heat that each mode carries, and that of the free path needn't be the product of the other two. These medians follow whichever modes still carry the heat, so more scattering can raise them.", "Branches are counted from the lowest at each wavevector.", "The phonons' mesh has 1,210 wavevectors, and a listed mode's share of the heat is that of all its equivalent wavevectors together. The modes nearest Γ also stand for the longer waves that the mesh misses, so their shares, and those of the lowest frequencies, depend on the mesh. The four-phonon rates are sampled at random, so the lifetime and share of a mode that is scattered mostly that way can be far off.", "Tunnelling between branches is in the conductivity, and is left out of the shares of the heat and of the medians. Tunnelling isn't calculated again for any figure in grains, with one isotope or without four-phonon scattering.", "The grains' walls are taken to scatter every phonon.", "Wavevectors q are in the reciprocal axes of the conventional cell.", "The values leave out spin–orbit coupling.", "The remaining notes are on the crystal's structure and ground state.", "r²SCAN+rVV10 puts Cu's and Ag's filled d levels too high, so such a compound's gap is typically 0.6 to 1.1 eV too narrow, and can close.", "With spin–orbit coupling a gap in r²SCAN+rVV10 is usually too narrow, so it needn't be nearer the real one than the gap without."], "caution": "Some of these results are doubtful; see the notes after them.", "values": {"conductivity_W_per_m_K": 5.0, "conductivity_by_axis_W_per_m_K": {"a": 5.4, "b": 5.4, "c": 4.2}, "isotopically_pure_conductivity_W_per_m_K": 5.1, "conductivity_in_100_nm_grains_W_per_m_K": 2.4, "lattice_thermal_diffusivity_mm2_per_s": 3.5, "isochoric_heat_capacity_MJ_per_m3_K": 1.43, "heat_carriers": {"median_free_path_nm": 120, "median_speed_km_per_s": 1.9, "median_lifetime_ps": 50, "percent_of_heat_capacity_that_carries_half_the_heat": 0.56}, "frequency_below_which_heat_is_carried_cm-1": {"50%": 28, "90%": 72}, "percent_of_heat_by_frequency_cm-1": {"0 to 20": 36, "20 to 40": 35, "40 to 60": 14, "60 to 80": 7, "80 to 100": 3, "100 to 120": 3, "over 120": 2}, "percent_of_heat_by_branch": {"1": 30, "2": 26, "3": 21, "4": 2, "5": 6, "6": 4, "7 to 24": 12}, "modes_that_carry_the_most_heat": [{"branch": 3, "at": "q = (1/11, 0, 0)", "equivalent_wavevectors": 4, "frequency_cm-1": 18, "speed_km_per_s": 3.6, "lifetime_ps": 210, "percent_of_heat": 6.0}, {"branch": 1, "at": "q = (1/11, 0, 0)", "equivalent_wavevectors": 4, "frequency_cm-1": 11, "speed_km_per_s": 2.3, "lifetime_ps": 410, "percent_of_heat": 4.6}, {"branch": 3, "at": "q = (0, 0, 1/5)", "equivalent_wavevectors": 2, "frequency_cm-1": 20, "speed_km_per_s": 3.5, "lifetime_ps": 220, "percent_of_heat": 3.5}, {"branch": 2, "at": "q = (1/11, 0, 0)", "equivalent_wavevectors": 4, "frequency_cm-1": 12, "speed_km_per_s": 2.3, "lifetime_ps": 290, "percent_of_heat": 3.2}, {"branch": 1, "at": "q = (1/11, 0, 1/5)", "equivalent_wavevectors": 8, "frequency_cm-1": 12, "speed_km_per_s": 1.5, "lifetime_ps": 340, "percent_of_heat": 3.2}, {"branch": 3, "at": "q = (1/11, 0, 1/5)", "equivalent_wavevectors": 8, "frequency_cm-1": 29, "speed_km_per_s": 3.7, "lifetime_ps": 50, "percent_of_heat": 2.8}, {"branch": 3, "at": "q = (1/11, 1/11, 0)", "equivalent_wavevectors": 4, "frequency_cm-1": 28, "speed_km_per_s": 3.8, "lifetime_ps": 99, "percent_of_heat": 2.8}, {"branch": 2, "at": "q = (1/11, 0, 1/5)", "equivalent_wavevectors": 8, "frequency_cm-1": 17, "speed_km_per_s": 2.2, "lifetime_ps": 140, "percent_of_heat": 2.8}], "heat_capacity_weighted_anharmonic_linewidth_percent_of_frequency": 1.6, "cubic_forces_at_classical_thermal_displacements_percent_of_harmonic": 21, "four_phonon_percent_of_heat_carrying_phonons_scattering": 18, "tunnelling_percent_of_conductivity": 2}, "structure": {"cell": {"a": 6.117, "c": 11.784}, "sites": [["Cu", "4d", 0, 0.5, 0.25], ["Cd", "2a", 0, 0, 0], ["Si", "2b", 0, 0, 0.5], ["Te", "8i", 0.2299, 0.2299, 0.3651]], "relaxed_in": "r²SCAN+rVV10", "starting_structure": "a calculated one from the Materials Project"}, "ground_state": {"method": "r²SCAN+rVV10", "program": "dft", "energy_above_hull_meV_per_atom": 6, "magnetic_order": "none"}, "notes_on_the_results": {"notes": ["The force constants were fitted to the forces in 140 randomly displaced supercells, without the long-range forces of Born charges, which couldn't be calculated.", "The conductivity would be 25% higher without four-phonon scattering, and 1% lower in the relaxation-time approximation.", "Our own correction for the longest sound waves, which phono3py's mesh samples poorly, gives 15% of the conductivity.", "A separate calculation of its harmonic spectrum, by frozen waves, found no imaginary mode at its own wavevectors."]}, "run_times": {"this_property": ["Drawing of randomly displaced supercells: 1 s on 4 vCPUs (AMD EPYC).", "r²SCAN+rVV10 single point, 128 runs: from 22 s (32 atoms, 9 k-points) to 2.3 min (40 atoms, 16 k-points) on 16 vCPUs, summing to 90 min.", "r²SCAN+rVV10 single point, 16 runs (24 atoms, 9 k-points): 66 s to 2.3 min each on 4 vCPUs, summing to 23 min.", "r²SCAN DFPT permittivity and Born charges with their ground state (8 atoms, 200 k-points, 800-point k-mesh for the field's response in a reduced basis): 5.6 min on 16 vCPUs (AMD EPYC).", "r²SCAN DFPT permittivity and Born charges with their ground state (8 atoms, 800 k-points, 1,920-point k-mesh for the field's response in a reduced basis): 10 min on 32 vCPUs (AMD EPYC).", "phono3py and FourPhonon, phonon Boltzmann transport with three-phonon scattering and randomly sampled four-phonon processes, after a fit of force constants to given forces (8 atoms, 1,210 three-phonon q-points): 2.4 min on 16 vCPUs (AMD EPYC).", "Together these used 33 vCPU-hours."]}}